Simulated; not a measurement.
{"formula": "In4GaSn", "space_group": "C2/m", "property": "optical response and colour of a metal", "method": {"name": "r²SCAN", "program": "dft", "known_error": "In our tests on 21 metals, its reflectance near 633 nm missed the measured one by 4 percentage points in the median, but by 19 to 28 in copper, TiN and AuAl₂, and in an earlier test by 38 in VN."}, "notes": ["The spectrum is that of independent particles, without local fields or spin–orbit coupling. The free electrons' damping isn't calculated, but taken as 0.1 eV. The transitions between bands are smeared by 0.1 eV, and their lifetimes, which would smooth peaks and dips, are left out.", "A reflectance is a flat surface's at normal incidence, and the colour is that of its mirror reflection in daylight. They and ε are means over polarisations. The film is free-standing and has that mean ε, and the sunlight is AM1.5G. The sphere is far smaller than the wavelength, and a value for a range is a mean over photon energy.", "The lowest plasmon is taken as the first energy at which ε₁ rises through zero with an ε₂ under 2, or under 5 if that zero is sharp. The strongest peak of energy loss can lie far higher. Over 8 eV ε₁ often grazes zero, so the plasmon can be many eV wide, and another zero could have counted. Its energy hasn't been tested against measurement.", "The remaining notes are on the crystal's structure and ground state.", "r²SCAN puts grey tin, the reference for Sn, about 0.1 eV per atom too far below white tin, the metal (against the real difference in Mehl et al., arXiv:2010.07168). So a metal's formation energy can be about 0.1 eV too high for each Sn atom, as our fit to measured intermetallics also finds, with a wide scatter. That changes its energy above the hull only where elemental Sn is a competing phase."], "caution": "The crystal's structure or ground state is in some doubt; see the notes after the results.", "structure": {"cell": {"a": 14.818, "b": 9.577, "c": 4.568, "beta": 101.21}, "sites": [["In", "4g", 0, 0.2256, 0], ["In", "4i", 0.2791, 0, 0.8324], ["In", "8j", 0.1554, 0.2718, 0.6408], ["Ga", "4i", 0.4581, 0, 0.7167], ["Sn", "4i", 0.1402, 0, 0.221]], "relaxed_in": "r²SCAN", "starting_structure": "a calculated one from the Alexandria database"}, "values": {"unscreened_plasma_energy_of_free_electrons_eV": 5.51, "least_unscreened_plasma_energy_over_polarisations_eV": 4.93, "polarisation_of_plasmon_and_onset": "in the direction in which the crystal conducts best", "lowest_plasmon_eV": 11.65, "interband_onset_eV": null, "reflectance_percent": {"450 nm": 82, "550 nm": 82, "633 nm": 81, "650 nm": 81}, "permittivity_at_633_nm": {"ε1": -34, "ε2": 29}, "interband_ε2": {"0.5 eV": 192, "0.75 eV": 102, "1 eV": 75, "1.25 eV": 58, "1.5 eV": 50, "2 eV": 27, "3 eV": 8.8, "5 eV": 1.9}, "plasmonic_quality_−ε1/ε2_at_633_nm": 1.2, "colour_CIELAB": {"L*": 93, "a*": 0, "b*": 0, "C*": 0}, "sunlight_absorbed_by_an_opaque_piece_percent": 18, "daylight_through_a_10_nm_film_percent": 12, "width_of_hyperbolic_range_eV": 0.0, "absorption_of_a_small_sphere_in_water_um2_per_um3": {"400 to 700 nm": 6.2, "700 to 1350 nm": 1.9}, "mean_interband_ε2_from_800_to_2500_nm": 85}, "ground_state": {"method": "r²SCAN", "program": "dft", "energy_above_hull_meV_per_atom": 71, "magnetic_order": "none"}, "notes_on_the_results": {"notes": ["The free electrons' plasma energy is 5.51 eV (6.1 along b, 5.5 at 45° from c and 4.9 at 34° from a). The plasmon is given for light polarised in the direction in which the crystal conducts best. With the transitions between bands, the lowest plasmon lies at 11.65 eV, where that polarisation's ε₁ rises through zero and ε₂, with the free electrons' part, is 0.15.", "For light polarised in the direction in which the crystal conducts best, the ε₂ of the transitions between bands is already over 1 at 0.3 eV, the lowest energy that is looked at, so no onset is given. A clear window, in which it stays under 1 just above the plasmon, is looked for only where the plasmon lies under 5 eV.", "At 633 nm, depending on the polarisation, the reflectance runs from 79 to 84%, a contrast of 6 points by the unrounded values.", "The absorption of a small sphere of it in water has no strong, clear peak between 0.5 and 5 eV, but rises to 96 μm² per μm³ by 5 eV. The sphere's plasmon needs ε₁ near −3.5 and a small ε₂.", "The remaining notes are on the crystal's structure and ground state.", "The crystal's relaxation moved far from the starting structure."]}, "run_times": {"this_property": ["r²SCAN single point with independent-particle optics (12 atoms, 200 k-points, 169 bands, k·p interpolation between the k-points): 99 s on 16 vCPUs (Intel Xeon)."]}}